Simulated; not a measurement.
{"formula": "BiScS3", "space_group": "P2_1/m", "property": "quasiparticle band gap", "method": {"name": "G₀W₀ from r²SCAN, without phonons or spin–orbit coupling, but for the values that name the coupling", "program": "dft", "known_error": "In our tests on nine simple compounds of Tl, Pb or Bi, G₀W₀ from r²SCAN was 0.3 eV too wide on average with spin–orbit coupling."}, "notes": ["For the gap with spin–orbit coupling, each band edge is moved as the coupling moves it in r²SCAN.", "The DFT code gives the quasiparticle levels, and our own scripts extrapolate them in plane waves and k-points and interpolate them onto a denser mesh of k-points.", "Coordinates of k are in the reciprocal axes of the conventional cell."], "structure": {"cell": {"a": 6.365, "b": 3.831, "c": 10.6, "beta": 103.85}, "sites": [["Bi", "2e", 0.1316, 0.25, 0.1599], ["Sc", "2e", 0.2622, 0.25, 0.5174], ["S", "2e", 0.5184, 0.25, 0.3557], ["S", "2e", 0.7262, 0.25, 0.9698], ["S", "2e", 0.9536, 0.25, 0.6301]], "relaxed_in": "r²SCAN+rVV10", "starting_structure": "a calculated one from the Alexandria database"}, "values": {"band_gap_eV": 2.12, "gap_type": "indirect", "valence_top_at": "near k = (0.21, 0, 0.32)", "conduction_bottom_at": "Γ", "least_direct_gap_eV": 2.4, "least_direct_gap_at": "Γ", "numerical_error_eV": 0.06, "quasiparticle_weight_at_valence_top": 0.76, "quasiparticle_weight_at_conduction_bottom": 0.77, "gap_between_the_same_states_in_r²SCAN_eV": 1.36, "gap_between_the_same_states_with_bare_exchange_eV": 7.4, "band_gap_with_spin_orbit_eV": 1.8, "conduction_bottom_with_spin_orbit_at": "zone-boundary point k = (0.5, 0, −0.5)", "least_direct_gap_with_spin_orbit_eV": 2.13}, "ground_state": {"method": "r²SCAN+rVV10", "program": "dft", "energy_above_hull_meV_per_atom": 50, "band_gap_eV": 1.34, "band_gap_with_spin_orbit_eV": 1.05, "magnetic_order": "none"}, "notes_on_the_results": {"notes": ["G₀W₀ starts from r²SCAN without rVV10, whose gap on this structure is 1.36 eV.", "On 64 k-points, with the screening and the empty bands cut off at 100 eV, G₀W₀'s gap is an unconverged 2.02 eV. Extrapolating the mesh, from 30 and 64 points, changes that by 0.00 eV. Extrapolating the basis, by runs with harder PAW files and cutoffs of up to 260 eV on a coarser mesh, and by a remainder that is fitted to higher cutoffs in small cells, changes it by +0.10 eV. An edge lies between the mesh's points, where the correction is interpolated. The numerical error is about ±0.06 eV, mostly from the basis."]}, "run_times": {"this_property": ["G₀W₀@r²SCAN quasiparticle energies with their ground state, 3 runs (10 atoms): from 17 s (30 k-points, 614 bands, 100 eV screening cutoff) to 48 s (64 k-points, 614 bands, 100 eV screening cutoff) on 16 vCPUs (AMD EPYC), summing to 1.8 min.", "G₀W₀@r²SCAN quasiparticle energies with their ground state, 3 runs (10 atoms, 4 k-points): from 16 s (614 bands, 100 eV screening cutoff) to 45 s (1,260 bands, 165 eV screening cutoff) on 4 vCPUs (AMD EPYC), summing to 82 s.", "r²SCAN+rVV10 single point with band energies, 2 runs (10 atoms, 36 k-points): 7 s (bands at 2 k-points) and 11 s (bands at 28 k-points) on 4 vCPUs (AMD EPYC).", "r²SCAN single point, 2 runs (10 atoms): 9 s (36 k-points) and 20 s (150 k-points) on 4 vCPUs (AMD EPYC).", "r²SCAN single point with band energies (10 atoms, 36 k-points, bands at 101 k-points): 8 s on 16 vCPUs (AMD EPYC).", "r²SCAN single point with band energies, 2 runs (10 atoms, 36 k-points): 10 s (bands at 24 k-points) and 13 s (bands at 10 k-points) on 4 vCPUs (AMD EPYC).", "r²SCAN+SOC single point with band energies (10 atoms, 36 k-points, with a search for the band edges over many further k-points): 9 s on 16 vCPUs (AMD EPYC).", "r²SCAN single point with band energies (10 atoms, 36 k-points, bands at 1 k-point): 7 s on 4 vCPUs (AMD EPYC).", "Together these used 44 vCPU-minutes."]}}